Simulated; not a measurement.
{"formula": "FeRh3", "space_group": "Cmmm", "property": "relaxed structure and formation energy", "method": {"name": "r²SCAN", "program": "dft", "known_error": "On magnetic metals in our tests, it missed measured formation enthalpies by 0.08 eV per atom and volumes by 2% on average. Its competing phases and elements may have used any of our builds. Put on one zero, their energies agreed within 0.13 meV per atom in nine of ten, but about one magnetic run in fifty ended in another state."}, "notes": ["A learned potential took the relaxation's first steps, and DFT finished it. No distortion of lower symmetry was looked for, except any that an order of spins or orbitals brings, so the crystal may be unstable against one.", "The hull is built from a list of measured and predicted phases of these elements, in the same method. Most of those were relaxed by a learned potential and then loosely by DFT, which in a few left the potential's cell as it was.", "In our tests the cohesive energies of 22 transition metals missed by 0.4 eV per atom on average, and a compound carries its elements' errors in proportion.", "The states at the Fermi level are averaged over about 0.1 eV.", "A label such as Rh1 counts that element's sites, in the structure's order.", "The formation energy is relative to ferromagnetic bcc Fe and fcc Rh.", "r²SCAN puts the magnetic metals Cr, Fe and Co too low in energy beside many of their compounds, so one that has been made can seem unstable, most of all where that element is among its competing phases. In our tests, the formation energies of CoSb, Co₂P, Zr₂Co, HfCo₂, FeGe, FeSi and Cr₃Si lay about 0.1 to 0.2 eV per atom above measured ones, but those of Pt's alloys with Cr or Fe (CrPt₃, FePt, FePt₃ and Fe₃Pt) lay about as far below.", "r²SCAN can give a metal moments that are too large, or that the real one lacks, and can choose the wrong order."], "values": {"formation_energy_eV_per_atom": -0.095, "energy_above_hull_meV_per_atom": 26, "cohesive_energy_eV_per_atom": 5.34, "band_gap_eV": 0.0, "states_at_fermi_level_per_eV_per_atom": 0.93, "unenhanced_sommerfeld_coefficient_mJ_per_K2_per_mol_of_atoms": 2.2, "density_g_per_cm3": 11.25, "volume_Å3_per_atom": 13.46, "magnetic_order": "antiferromagnetic", "kind_of_order_is_decided_in_this_method": true, "net_moment_μB_per_formula_unit": 0.0, "dimensions_of_bonding": 3, "is_polar": false, "nearest_neighbours_Å": {"Fe–Rh": 2.66, "Rh–Rh": 2.66}, "neighbours": {"Fe": "10 Rh (8 at 2.66 and 2 at 2.69 Å) and 2 Fe at 2.69 Å [cuboctahedron]", "Rh1": "10 Rh (8 at 2.66 and 2 at 2.69 Å) and 2 Fe at 2.69 Å [cuboctahedron]", "Rh2": "4 Fe at 2.66 Å and 8 Rh (4 at 2.66 and 4 at 2.69 Å) [cuboctahedron]"}, "lowest_mixture_of_other_formulas": [{"formula": "FeRh7", "space_group": "Fm-3m", "share_of_atoms": 0.667, "formation_energy_eV_per_atom": -0.065, "structure_is_from": "Alexandria"}, {"formula": "FeRh", "space_group": "Pm-3m", "share_of_atoms": 0.333, "formation_energy_eV_per_atom": -0.235, "structure_is_from": "the Materials Project"}], "energy_above_that_mixture_meV_per_atom": 26}, "structure": {"cell": {"a": 5.374, "b": 7.434, "c": 2.695}, "sites": [["Fe", "2a", 0, 0, 0], ["Rh", "2b", 0.5, 0, 0], ["Rh", "4f", 0.25, 0.25, 0.5]], "relaxed_in": "r²SCAN", "before_relaxation": {"source": "a calculated one from the Alexandria database", "space_group": "Cmmm", "cell": {"a": 5.4, "b": 7.534, "c": 2.721}, "sites": [["Fe", "2a", 0, 0, 0], ["Rh", "2b", 0.5, 0, 0], ["Rh", "4f", 0.25, 0.25, 0.5]]}}, "notes_on_the_results": {"notes": ["Another structure of this formula, one from the Materials Project in space group P6_3/mmc, lies 6 meV per atom below the crystal. That structure has a formation energy of −0.101 eV per atom and 13.5 Å³ per atom, and is listed with 8 atoms in its primitive cell. On its own mesh of k-points, that structure's gap is zero in r²SCAN."]}, "run_times": {"relaxation_and_ground_state": ["The learned potential PET-OMat, first guess at the structure, which DFT may not use (4 atoms): 7 s on 4 vCPUs (AMD EPYC).", "r²SCAN single point, 11 runs: from 7 s (4 atoms, 225 k-points, spin-polarised) to 14 s (8 atoms, 432 k-points, spin-polarised, light settings) on 4 vCPUs, summing to 2.0 min.", "r²SCAN single point, 6 runs (spin-polarised): from 5 s (8 atoms, 432 k-points, light settings) to 27 s (16 atoms, 250 k-points, light settings) on 16 vCPUs, summing to 98 s.", "r²SCAN relaxation, 5 runs (spin-polarised): from 8 s (4 atoms, 704 k-points, 6 steps) to 26 s (4 atoms, 4,000 k-points, 4 steps) on 16 vCPUs (Intel Xeon), summing to 88 s.", "r²SCAN single point with band energies (8 atoms, 840 k-points, bands at 352 k-points, spin-polarised): 25 s on 16 vCPUs (Intel Xeon).", "Together these used 65 vCPU-minutes."]}}